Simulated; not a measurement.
{"formula": "C14H18CuIN4S2", "space_group": "C2/c", "property": "orbital make-up of the electronic states", "method": {"name": "r²SCAN+rVV10, with Löwdin's projections of the states", "program": "our DFT code", "known_error": "In our tests on 61 crystals, our DFT code and VASP agreed within 0.05 eV on a centre and 1 point on a share nine times in ten, but another choice of orbitals often changes a share by 10 to 60% of itself, and typically moves a centre by 0.1 eV, or by 0.3 for an early metal's d and 0.7 for a metal's p."}, "notes": ["Our DFT code projects the states on free atoms' orbitals, made orthogonal by Löwdin's method, and our own script averages over energy, so counts and shares are approximate.", "A shell's centre is the mean energy of the middle 80% of its filled states, over all its element's atoms, and its marks are the means around their 10% and 90% points. Its count includes its share of the bonds, so a formally empty shell has one too.", "Energies are from the valence-band top, and states are counted down to −12 eV. A shell may have gaps between its marks, so its centre is a mean and needn't be a level. Weight in a distant band can pull a mark far out, and the centre too.", "The shares of the highest filled and the lowest empty state are means over any states that are degenerate with them. Those within 0.3 eV can differ, since a flatter band nearby can outweigh that state.", "The rest of the states lies in shells that aren't named, such as most elements' outer s, or in no orbital, as between the atoms. Most metals' empty p shells aren't projected on, so their neighbours' counts and shares take in part of that weight.", "These states are calculated without spin–orbit coupling, which would split I 5p.", "The remaining notes are on the crystal's structure and ground state.", "r²SCAN binds monovalent Cu in halides too weakly against divalent Cu and the metal, by 0.3 to 0.5 eV for each Cu atom in our tests against measurement. So it makes the real CuCl, CuBr and CuI unstable, and halides with less Cu too stable.", "r²SCAN+rVV10 puts Cu's and Ag's filled d levels too high, so such a compound's gap is typically 0.6 to 1.1 eV too narrow, and can close."], "caution": "Some of these results are doubtful; see the notes after them.", "values": {"filled_shells": {"N 2p": {"electrons_per_atom": 3.5, "centre_eV": -5.2, "lower_mark_eV": -10.4, "upper_mark_eV": -2.1}, "H 1s": {"electrons_per_atom": 0.6, "centre_eV": -6.08, "lower_mark_eV": -9.8, "upper_mark_eV": -4.0}, "Cu 3d": {"electrons_per_atom": 9.7, "centre_eV": -0.91, "lower_mark_eV": -2.6, "upper_mark_eV": 0.0}, "C 2p": {"electrons_per_atom": 2.7, "centre_eV": -6.06, "lower_mark_eV": -9.5, "upper_mark_eV": -3.1}, "S 3p": {"electrons_per_atom": 3.8, "centre_eV": -3.67, "lower_mark_eV": -7.3, "upper_mark_eV": -1.3}, "I 5p": {"electrons_per_atom": 5.6, "centre_eV": -1.38, "lower_mark_eV": -2.5, "upper_mark_eV": -0.1}}, "shares_within_0.3_eV_of_the_valence_band_top_percent": {"Cu 3d": 60, "I 5p": 22, "N 2p": 7, "C 2p": 5, "S 3p": 1, "the rest": 4}, "shares_within_0.3_eV_of_the_conduction_band_bottom_percent": {"C 2p": 55, "N 2p": 28, "H 1s": 8, "Cu 3d": 2, "S 3p": 1, "the rest": 5}, "shares_of_the_highest_filled_state_percent": {"Cu 3d": 58, "I 5p": 26, "N 2p": 8, "C 2p": 3, "S 3p": 1, "the rest": 4}, "shares_of_the_lowest_empty_state_percent": {"C 2p": 52, "N 2p": 28, "H 1s": 9, "Cu 3d": 4, "S 3p": 1, "I 5p": 1, "the rest": 5}}, "structure": {"cell": {"a": 14.156, "b": 7.535, "c": 17.04, "beta": 113.64}, "sites": [["N", "8f", 0.1199, 0.2639, 0.3346], ["N", "8f", 0.173, 0.0471, 0.4462], ["H", "8f", 0.0051, 0.1284, 0.9309], ["H", "8f", 0.0792, 0.444, 0.9907], ["H", "8f", 0.1089, 0.035, 0.5659], ["H", "8f", 0.1338, 0.3525, 0.6127], ["H", "8f", 0.159, 0.4157, 0.9336], ["H", "8f", 0.1759, 0.278, 0.021], ["H", "8f", 0.1828, 0.3685, 0.2108], ["H", "8f", 0.1851, 0.121, 0.7187], ["H", "8f", 0.2217, 0.5268, 0.2924], ["Cu", "4e", 0, 0.3883, 0.25], ["C", "8f", 0.0266, 0.0153, 0.5478], ["C", "8f", 0.1048, 0.1556, 0.3917], ["C", "8f", 0.1572, 0.414, -0.003], ["C", "8f", 0.2095, 0.3499, 0.6112], ["C", "8f", 0.2155, 0.2642, 0.335], ["C", "8f", 0.2362, 0.391, 0.2771], ["C", "8f", 0.2334, 0.4593, 0.556], ["S", "8f", 0.0194, 0.1746, 0.1105], ["I", "4e", 0, 0.7246, 0.25]], "relaxed_in": "r²SCAN+rVV10", "starting_structure": "a measured one from the Crystallography Open Database"}, "ground_state": {"method": "r²SCAN+rVV10", "program": "our DFT code", "energy_above_hull_meV_per_atom": 175, "magnetic_order": "none"}, "notes_on_the_results": {"notes": ["What a shell has below the lowest energy that is counted, as in the 2s bands of N, O and F, is left out, so its count can be short. That limit may run through a band here, so the marks and centres of N 2p may depend on it.", "The remaining notes are on the crystal's structure and ground state.", "Its volume ends 8% smaller and its cell's b ends 7% shorter than in the measured structure from which it began. The calculation leaves out thermal and zero-point expansion."]}, "run_times": {"this_property": ["Our DFT code, r²SCAN+rVV10 single point with density of states (80 atoms, 4×4×4 k-mesh, 9×9×9 k-mesh for the density of states): 6.1 min on 16 vCPUs (AMD EPYC)."]}}